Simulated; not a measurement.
{"step": "Me-amd* + H2O2* → HMe-amd* + OOH*", "abbreviations": {"HMe-amd": "N,N'-dimethylacetamidine, C4H10N2", "Me-amd": "N,N'-dimethylacetamidinate, C4H9N2"}, "face": "Ir(111)", "about": "Part of a network of reactions for the thermal atomic layer deposition of Ir on itself. The slab was cut from the crystal at rev-vdW-DF2's lattice (a = 3.859 Å), and is 11.1 Å thick, with its lowest 67% of atoms held. In rev-vdW-DF2's tests of this slab with Cl, CO and an adatom, a finer k-mesh than the energies' moved an energy of adsorption by up to 0.02 eV (1.0%), a wider cell (where the site was the same) by 0.05 eV (2.3%), and more held layers by 0.06 eV (2.9%), where the percentages are of those energies' mean size.", "method": "Plane-wave PAW DFT in our DFT code. rev-vdW-DF2 made the structures and vibrations, from starts that learned potentials proposed, and r²SCAN+rVV10, optB88-vdW and RPBE are single points on those structures. optB88-vdW is close kin to rev-vdW-DF2, so their agreement shows little, and RPBE has no dispersion, so it binds large fragments too weakly. A star marks what is adsorbed. Each fragment is alone in its cell on a clean face, where a film that grows is crowded and rough. Energies are electronic, with no zero-point energy unless they say so. The slab is Ir96, with its lowest 64 atoms held, in a cell of 1.03 nm² by 30 Å, with a dipole correction. Its k-mesh is 2×2 shifted for structures and 3×3 shifted for energies, which are extrapolated from a Gaussian smearing of 0.2 eV. Each energy had a search for lower electronic states. rev-vdW-DF2's also tested for a magnet, and the other methods have spin only where it found one. Wavenumbers are with the slab held still, so by the reduced mass the stretch of a bond to one of its atoms is too low, by up to about half where that atom is much the lighter. Reactants and products are each at their lowest found, and apart, from runs that aren't among those timed here. Atoms count as bonded within 1.22 times the sum of their covalent radii plus 0.1 Å, and hollows of different stacking aren't told apart.", "search": "The learned potential PET-MAD began 18 scans and 40 guesses with the bonds half made, and refined the lowest, which it also tried at 24 other places. Another learned potential climbed from 32 copies of the lowest tops. DFT tried 2 of the lowest paths, and a lower one may exist. Moves between sites and conformers are taken to be faster than the step. One calculator jumped between all these structures, which is the likely cause of any warning on its trajectory's energy.", "known_errors": ["Against 15 barriers of small molecules on Ru, Rh, Ir and NiAl, derived from measurements (three are those of functionals that match molecular beams, one of them RPBE), the mean absolute error was 0.41 eV (46% of the mean size) in rev-vdW-DF2, 0.50 (55%) in r²SCAN+rVV10, 0.35 (39%) in optB88-vdW and 0.16 (18%) in RPBE. On average rev-vdW-DF2 put the 7 from the gas 0.56 eV (77%) too low, the 5 splittings on the surface 0.29 eV (31%) too low and the 3 recombinations 0.28 eV (22%) too high. In rev-vdW-DF2, 29 differences between them of over 0.2 eV (0.87 on average) were 58% off, and 86% had the right sign. So rev-vdW-DF2 missed our pass mark (0.2 eV and 25%, with differences under 50% off and 85% right in sign). RPBE met it. Trends between faces are barely tested. No measured case had a halogen, a precursor or a large ligand, or was on Mo or a silicide.", "A random 162 steps were searched again on PET-MAD alone, about three times as hard and from another seed. In rev-vdW-DF2 its top was over 0.1 eV lower (about 14% of a typical barrier) in 24, and that much higher in 11. Only 10 of the lower ones were converged saddles that lead to the products, and those were at most 0.5 eV lower.", "As a test of the program alone, VASP made r²SCAN+rVV10 single points on the same structures for 1099 steps of smaller fragments without spin. Its barriers differed from our DFT code's by a mean 0.004 eV (0.6% of their mean size), and by at most 0.03."], "outcome": "The top is a saddle that was converged on DFT's forces, with a negative curvature along its mode. DFT relaxations from its two sides gave the structures before and after it. Those could stop at 0.05 eV/Å, so either may be a shelf and no true minimum.", "top_above_the_reactants_eV": {"rev-vdW-DF2": 0.05, "r²SCAN+rVV10": 0.05, "optB88-vdW": 0.04, "RPBE": 0.27, "range": "0.23 eV, 224% of their mean size (0.01 eV without RPBE)"}, "reaction_energy_eV": {"rev-vdW-DF2": 0.1, "r²SCAN+rVV10": 0.11, "optB88-vdW": 0.14, "RPBE": 0.45, "range": "0.35 eV, 175% of their mean size (0.04 eV without RPBE)", "signs": "agree"}, "rates": {"about": "By transition-state theory, at kT/h over the highest in free energy of the top and the two sides, with no tunnelling, diffusion or count of equivalent paths. Where two fragments meet, a constant is per site, and is to be multiplied by both coverages. The adsorbate's atoms vibrate harmonically on a rigid slab, with imaginary modes and those under 50 cm⁻¹ raised to that, which understates the entropy of what is loosely bound.", "°C": [200, 300, 400], "forward": {"rev-vdW-DF2_zero_point_change_to_the_top_eV": -0.1, "rev-vdW-DF2_prefactor_over_the_top_at_300_°C_per_s": "3.5e+11", "log10_rate_constant_per_s": {"rev-vdW-DF2": [10.4, 10.6, 10.8], "r²SCAN+rVV10": [10.3, 10.5, 10.7], "optB88-vdW": [9.9, 10.2, 10.5], "RPBE": [6.6, 7.5, 8.1], "range": [3.8, 3.1, 2.7], "range_without_RPBE": [0.5, 0.4, 0.3]}}, "backward": "In every method its free energy only falls, so it's at the theory's ceiling of kT/h, about 1e13 per s."}, "in_rev-vdW-DF2": {"apart": {"Me-amd*": "N to 1 Ir (×2)", "H2O2*": "O to 1 Ir", "HMe-amd*": "N to 2 Ir; C to 1 Ir; N to 1 Ir", "OOH*": "O to 1 Ir"}, "along_the_path": {"before": {"eV_against_the_top_on_the_structures_mesh": -0.07, "parting_O16–H17_Å": 1.03, "forming_N5–H17_Å": 1.67, "bonded": "N to 1 Ir (×2); O to 1 Ir"}, "top": {"eV_against_the_top_on_the_structures_mesh": 0.0, "parting_O16–H17_Å": 1.22, "forming_N5–H17_Å": 1.29, "bonded": "N to 1 Ir (×2); O to 1 Ir"}, "after": {"eV_against_the_top_on_the_structures_mesh": -0.09, "parting_O16–H17_Å": 1.63, "forming_N5–H17_Å": 1.07, "bonded": "N to 1 Ir (×2); O to 1 Ir"}}, "at_the_top": {"bonds_to_the_slab_Å": {"N5–Ir(s)": [2.12], "N11–Ir(s)": [2.09], "O16–Ir(s)": [2.09]}, "own_bonds_Å": {"C1–N5": 1.49, "N5–C6": 1.41, "C6–C7": 1.51, "C6–N11": 1.3, "N11–C12": 1.47, "N5–H17": 1.29, "O16–H17": 1.22, "O16–O18": 1.49}, "bader_charge_e": -0.25, "bader_charges_e": {"C1": 0.27, "N5": -1.0, "C6": 0.97, "C7": 0.02, "N11": -1.07, "C12": 0.3, "O16": -0.54, "O18": -0.58}, "work_function_eV": {"clean": 5.75, "with_it": 4.26}, "d_band_centre_of_the_bonded_atoms_when_clean_eV": -2.13, "largest_move_of_a_slab_atom_Å": 0.12, "wavenumbers_cm-1": "757i 60 75 96 111 135 153 164 177 186 235 245 254 268 275 343 381 409 429 474 567 629 664 721 814 948 990 1008 1065 1075 1089 1101 1126 1265 1312 1342 1356 1374 1395 1400 1414 1425 1432 1437 1457 1544 1575 2915 2922 2949 2981 2997 3010 3016 3024 3064 3164", "structure_Å": "C1 0.00 0.00 2.93; H2 0.59 0.84 2.55; H3 0.18 -0.11 4.01; H4 -1.07 0.21 2.75; N5 0.41 -1.23 2.18; C6 -0.05 -2.40 2.82; C7 0.31 -2.56 4.28; H8 1.12 -1.87 4.54; H9 -0.55 -2.37 4.94; H10 0.67 -3.58 4.46; N11 -0.71 -3.32 2.18; C12 -1.17 -4.49 2.95; H13 -2.06 -4.91 2.45; H14 -1.45 -4.22 3.98; H15 -0.39 -5.27 2.96; O16 2.91 -1.05 2.16; H17 1.70 -1.17 2.24; O18 3.28 -2.29 2.91; H19 3.71 -2.82 2.18; Ir(s) 0.34 -1.07 0.07; Ir(s) -0.98 -3.44 0.12; Ir(s) 3.13 -1.08 0.08"}}, "notes": ["In rev-vdW-DF2, r²SCAN+rVV10, optB88-vdW, RPBE the top lies below the reactants or the products, so the barrier is only the rise to the higher of those."], "run_times": ["a search for a fragment's poses with the learned potential PET-MAD (111 atoms): 631 s on 16 vCPUs (AMD EPYC).", "a search for a step's saddles with the learned potential PET-MAD (115 atoms): 3,563 s on 16 vCPUs (Intel Xeon).", "rev-vdW-DF2 search for a saddle and its ends in our DFT code, with the learned potential PET-MAD choosing the steps (115 atoms): 2,322 s on 16 vCPUs (Intel Xeon).", "rev-vdW-DF2 relaxation of a slab in our DFT code (96 atoms): 58 s on 16 vCPUs (AMD EPYC).", "rev-vdW-DF2 single point on a slab in our DFT code, with a search for lower electronic states, 3 runs (96 to 115 atoms): 37 to 1,682 s each on 16 vCPUs (AMD EPYC, Intel Xeon).", "r²SCAN+rVV10 single point on a slab in our DFT code, with a search for lower electronic states, 2 runs (96 to 115 atoms): 276 to 709 s each on 16 vCPUs (AMD EPYC, Intel Xeon).", "optB88-vdW single point on a slab in our DFT code, with a search for lower electronic states, 2 runs (96 to 115 atoms): 70 to 98 s each on 16 vCPUs (AMD EPYC).", "RPBE single point on a slab in our DFT code, with a search for lower electronic states, 2 runs (96 to 115 atoms): 52 to 59 s each on 16 vCPUs (AMD EPYC).", "searches for saddles and their ends with a learned potential, and not DFT (115 atoms): 20 s on one shared H100.", "rev-vdW-DF2 force constants of an adsorbate by finite differences in our DFT code, 4 runs (115 atoms): 1,170 to 2,568 s each on 16 vCPUs (Intel Xeon)."]}